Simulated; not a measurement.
{"material": "perovskite CaTiO₃ with 1 Sr for Ca and 1 Zr for Ti in 8 formula units, with its cations in a quasi-random order, stress-free", "wanted": "its permittivity, soft modes and gap, as a capacitor's dielectric", "series": ["perovskite ATiO₃ with 1 Sr for A and 1 Zr for Ti in 8 formula units, with its cations in a quasi-random order, stress-free: A changes", "perovskite CaTiO₃ with n times 1 Sr for Ca and 1 Zr for Ti, with its cations in a quasi-random order, stress-free: the share changes", "perovskite CaTiO₃ with 1 M for Ca and 1 Zr for Ti in 8 formula units, with its cations in a quasi-random order, stress-free: M changes", "perovskite CaTiO₃ with 1 Sr for Ca and 1 M for Ti in 8 formula units, with its cations in a quasi-random order, stress-free: M changes", "perovskite CaTiO₃ with 1 Sr for Ca in 8 formula units, made neutral, with its cations in a quasi-random order, stress-free: what makes it neutral changes"], "method": "Plane-wave PAW DFT in VASP 6.6.1 (a patched build, r10), at 0 K and without spin, in a neutral periodic cell, Ca₇SrTi₇ZrO₂₄. It has a cutoff of 600 eV, mostly the GW potentials, a correction for Pulay stress, and 8 k-points, moved a quarter of a step off Γ. Its cations' order is the one in that cell whose pair correlations are nearest to a random alloy's. The learned potential PET-MAD searched for distortions from 34 shaken starts, and PBEsol relaxed its lowest 3 minima and went on from the lowest. Each functional relaxed the atoms and the lattice itself, and went on downhill wherever a vibration at Γ was unstable, alone or with a strain, whose stiffness was taken from the learned potential. So only distortions with this cell's period were tried. PBEsol then relaxed the cell again from forms in which some or all of its oppositely polarised chains of octahedra were made parallel. None ended in another form of this phase that was clearly lower. Force constants are by central differences: along all 117 directions in PBEsol, and along the soft and polar ones (19 in r²SCAN+rVV10 and 27 in the LDA) in the others, with PBEsol's between the rest. Optical permittivities and Born charges are by perturbation theory, which VASP doesn't have for meta-GGAs. So each permittivity that is labelled r²SCAN+rVV10 has that functional's structure and forces, but PBEsol's optical part and Born charges on that structure. For fields of 1 MV/cm, the atoms are relaxed at fixed strain under the field's forces on their zero-field Born charges, with the symmetry that the field leaves. Gaps are on a finer mesh through Γ. A hybrid's is for the r²SCAN+rVV10 structure, as PBEsol's gap there plus the hybrid's change from it on a coarse mesh. The dielectric-dependent hybrid is PBE0 with its share of exact exchange set to 1 over PBEsol's mean optical permittivity there.", "definitions": "Permittivities are relative and at fixed strain, for one domain with classical ions at 0 K, and have no part from moving walls, hopping defects or carriers. a, b and c are the conventional axes of the ideal perovskite structure, as this cell deforms them. Where it shears them, values along a, b and c are along the three perpendicular directions that lie nearest to them. A mean is a third of the trace. A numerical range is for every force constant being 0.1 eV/Å² stiffer or softer, and a permittivity is given as over a value where a direction that carries a dipole is too flat to resolve. The permittivity between two fields is the change in electric displacement over the change in field, each applied to the relaxed cell. An axis's soft mode is the lowest transverse vibration that gives at least a tenth of the ions' permittivity along it, or else the one that gives most. Where several give about a tenth, a slight change in the forces can change which that is. A negative frequency is an imaginary one. A polar distortion is one that allows a polarisation which the ions on their ideal sites wouldn't, and may be only a dopant's off-centring. Shifts are from the nearest ideal sites, less the anions' mean shift. Their polarisation has no part from the electrons, and includes that of the atoms that move around a dopant or vacancy, which isn't ferroelectricity. Space groups hold within 0.012 Å, and coordinations are Hoppe's effective ones. A cell's framework is the bonds of the cations on Ti's sites, up to 1.3 times each one's mean length. The cell counts as its phase while it keeps most of the ideal framework's bonds, gains few others, and keeps roughly its shape, so it may be tilted, distorted, or rebuilt around a dopant.", "known_errors": ["Against measurements, where the first method is judged by marks that were set beforehand. In these checks alone, a cell with any polar distortion counts as having a 1/ε of 0, since none of the measured crystals is ferroelectric.", "1/ε of titanates and KTaO₃ at room temperature, in r²SCAN+rVV10, PBEsol and the LDA: 5 values are off by a mean 46%, 61% and 32%, or with signs −43%, −61% and −12% (mark 20%). That misses. Scored again afterwards, with each polar cell's own permittivity: 5 values are off by a mean 36%, 42% and 32%, or with signs −33%, −41% and −12%.", "1/ε of rutile, titanates and BaZrO₃ under 50 K, in r²SCAN+rVV10, PBEsol and the LDA: 6 values are off by a mean 32%, 49% and 31%, or with signs −27%, −49% and −2.7% (mark 20%). That misses.", "1/ε between undoped oxides or their axes, in r²SCAN+rVV10, PBEsol and the LDA: 20 changes are off by 23%, 24% and 26% of their mean size (mark 50%); the sign is right in 20, 20 and 20 of 20 (mark 80%). That passes. Scored again afterwards, with each polar cell's own permittivity: 20 changes are off by 24%, 26% and 26% of their mean size; the sign is right in 20, 19 and 20 of 20.", "1/ε with doping or alloying, in rutile, perovskites and MgO, where Al in rutile has only a sign, in r²SCAN+rVV10, PBEsol and the LDA: 7 changes are off by 132%, 122% and 136% of their mean size (mark 50%); the sign is right in 8, 5 and 7 of 10 (mark 80%). That misses. Scored again afterwards, with each polar cell's own permittivity: 7 changes are off by 62%, 72% and 63% of their mean size; the sign is right in 8, 6 and 7 of 10.", "Whether a crystal, alloy or strained film is ferroelectric when cold, in r²SCAN+rVV10, PBEsol and the LDA: it's right in 17, 15 and 17 of 19 (mark 80%). That passes.", "SrTiO₃'s permittivity between ±1 MV/cm at room temperature, from a fit that is probably extrapolated, and which of two directions in rutile a field lowers more, in r²SCAN+rVV10, PBEsol and the LDA: 1 value is off by 39%, 54% and 17%, or with signs 39%, 54% and 17% (mark 30%); the sign is right in 1, 1 and 1 of 1 (mark 100%). That misses.", "Undoped oxides' soft modes at room temperature, in r²SCAN+rVV10, PBEsol and the LDA: 11 values are off by a mean 17%, 27% and 15%, or with signs −14%, −27% and −9% (mark 15%). That misses.", "Undoped oxides' lattice constants at room temperature, in r²SCAN+rVV10, PBEsol and the LDA: 12 values are off by a mean 0.2%, 0.3% and 1.2%, or with signs −0.2%, −0.3% and −1.2% (mark 0.5%). That passes.", "Undoped oxides' optical permittivity, which for the first method is PBEsol's on its structure, in r²SCAN+rVV10, PBEsol and the LDA: 7 values are off by a mean 15%, 16% and 15%, or with signs 15%, 16% and 15% (mark 10%). That misses.", "Undoped oxides' gaps, mostly optical ones, in HSE06, the dielectric-dependent hybrid, r²SCAN+rVV10, PBEsol and the LDA: 18 values are off by a mean 8%, 6%, 29%, 42% and 40%, or with signs −2.6%, 3.0%, −29%, −42% and −40% (mark 10%); 11 changes are off by 38%, 20%, 38%, 48% and 43% of their mean size (mark 50%); the sign is right in 10, 11, 10, 9 and 10 of 11 (mark 80%). That passes.", "Undoped CaTiO₃'s permittivity in r²SCAN+rVV10 is about 290 to 590 along its axes, against a measured 170 at room temperature (quoted by Železný and others).", "A ferroelectric cell's permittivity is that of one frozen domain. So a dopant or strain that makes it more polar can lower it here, and yet raise it at room temperature, by bringing the Curie point nearer. No such permittivity has a check against measurements.", "A finer k-mesh moved a soft mode's force constant by up to 0.1 eV/Å² in rutile, anatase and SrTiO₃, which is about 3% of a permittivity of 100, and 30% of one of 1,000. Equivalent axes can differ by as much. Four cases were repeated whole on finer meshes, which moved their gaps by under 1%.", "In the first 63 repeats in Quantum ESPRESSO, with other potentials, PBEsol's 1/ε differed by a median 3%. Soft crystals differed more: KTaO₃'s permittivity was about 330 here and 2,500 there, and BaO's 109 and 75.", "A doped cell is one arrangement, and not an average over them. So the arrangement, and the cell's shape, can decide the sign of a change, and of a trend with the share.", "The learned potential slightly favours polar forms. Of the first 135 cells that were searched again from another seed, two ended lower, by 1 and 4 meV per formula unit. "], "doubts": ["Some of these results are doubtful; see the notes after them."], "static_permittivity_along_a_b_c": {"r²SCAN+rVV10": [163, 187, 98.9], "PBEsol": [137, 164, 105], "LDA": [235, 235, 106]}, "mean_static_permittivity": {"r²SCAN+rVV10": 150, "PBEsol": 135, "LDA": 192}, "principal_static_permittivities": {"r²SCAN+rVV10": [95.9, 162, 192], "PBEsol": [101, 137, 168], "LDA": [104, 217, 254]}, "optical_permittivity_along_a_b_c": {"PBEsol on the r²SCAN+rVV10 structure": [5.9, 5.95, 5.87], "PBEsol": [5.87, 5.91, 5.84], "LDA": [6.0, 6.03, 5.98]}, "along b (the most polarisable axis in PBEsol)": {"static_permittivity's_numerical_range": {"r²SCAN+rVV10": [171, 208], "PBEsol": [151, 179], "LDA": [205, 281]}, "permittivity_between_fields_of_±1_MV_per_cm": {"r²SCAN+rVV10": 169, "PBEsol": 180, "LDA": 143}, "polarisation_gained_in_each_field_uC_per_cm2": {"r²SCAN+rVV10": [15.42, 14.32], "PBEsol": [16.58, 15.04], "LDA": [12.68, 12.55]}, "energy_stored_in_each_field_J_per_cm3": {"r²SCAN+rVV10": [4.68, 5.38], "PBEsol": [4.82, 5.47], "LDA": [4.66, 5.25]}}, "soft_mode_along_a_b_c_per_cm": {"r²SCAN+rVV10": [85, 78, 109], "PBEsol": [88, 81, 81], "LDA": [66, 56, 111]}, "its_share_of_the_ions'_permittivity": {"r²SCAN+rVV10": [0.33, 0.24, 0.12], "PBEsol": [0.12, 0.12, 0.15], "LDA": [0.52, 0.38, 0.13]}, "the_cell's_lowest_and_highest_optical_vibration_per_cm": {"PBEsol": [81, 801]}, "gap_eV": {"r²SCAN+rVV10": 2.84, "PBEsol": 2.48, "LDA": 2.4, "HSE06": 4.02, "dielectric-dependent hybrid": 4.01}, "dielectric-dependent_hybrid's_share_of_exact_exchange": 0.169, "space_group": {"r²SCAN+rVV10": "P1, with a polar distortion", "PBEsol": "P1, with a polar distortion", "LDA": "P1, with a polar distortion"}, "a_b_c_A": {"r²SCAN+rVV10": [3.85, 3.841, 3.856], "PBEsol": [3.846, 3.834, 3.853], "LDA": [3.807, 3.795, 3.813]}, "angles_deg": {"r²SCAN+rVV10": [89.9, 90.8, 90.1], "PBEsol": [89.9, 91.0, 90.1], "LDA": [89.9, 91.1, 90.1]}, "volume_per_formula_unit_A3": {"r²SCAN+rVV10": 57.02, "PBEsol": 56.8, "LDA": 55.08}, "mean_polar_shift_of_Ti_along_a_b_c_A": {"r²SCAN+rVV10": [-0.004, 0.001, 0.057], "PBEsol": [-0.006, 0.0, 0.059], "LDA": [-0.001, 0.004, 0.043]}, "polarisation_of_the_ions'_shifts_by_formal_charges_uC_per_cm2": {"r²SCAN+rVV10": 8.0, "PBEsol": 8.4, "LDA": 6.5}, "mean_angle_at_the_anions_that_join_octahedra_deg": {"r²SCAN+rVV10": 154.4, "PBEsol": 153.8, "LDA": 153.2}, "what_explains_them_in_r²SCAN+rVV10": {"by_element": {"Ca": {"mean_bond_A": 2.476, "shortest_bond_A": 2.302, "coordination": 7.6, "largest_shift_A": 0.3, "mean_PBEsol_born_charge_along_a_b_c_e": [2.44, 2.43, 2.49]}, "Sr": {"mean_bond_A": 2.602, "shortest_bond_A": 2.412, "coordination": 8.7, "largest_shift_A": 0.1, "mean_PBEsol_born_charge_along_a_b_c_e": [2.64, 2.43, 2.34]}, "Ti": {"mean_bond_A": 1.953, "shortest_bond_A": 1.872, "coordination": 5.8, "largest_shift_A": 0.11, "mean_PBEsol_born_charge_along_a_b_c_e": [6.61, 6.75, 6.56]}, "Zr": {"mean_bond_A": 2.065, "shortest_bond_A": 2.061, "coordination": 6.0, "largest_shift_A": 0.02, "mean_PBEsol_born_charge_along_a_b_c_e": [6.36, 6.39, 6.49]}, "O": {"largest_shift_A": 0.57, "mean_PBEsol_born_charge_along_a_b_c_e": [-3.02, -3.05, -3.01]}}, "framework's_bonds": {"ideal": 48, "lost": 0, "new": 0}, "valence_edge": {"over_the_mean_potential_at_the_oxygen_cores_eV": 121.85, "elements'_shares": {"O": 0.95}}, "conduction_edge": {"over_the_mean_potential_at_the_oxygen_cores_eV": 124.69, "elements'_shares": {"Ti": 0.94}}}, "changes": {"from": "perovskite CaTiO₃, stress-free", "1000 over the mean static permittivity": {"r²SCAN+rVV10": 4.7, "PBEsol": 7.2, "LDA": 0.0, "methods_agree_on_the_sign": "too close to tell", "note": "In PBEsol this change is only an estimate, since a direction in the cell that it's compared with is too flat to resolve. With a force constant of 0.02 eV/Å² there, 1000 over that cell's permittivity is 0.2, but it could be from 0 to 0.9."}, "the permittivity between fields of ±1 MV/cm along the most polarisable axis": {"r²SCAN+rVV10": -22.0, "PBEsol": -28.0, "LDA": -6.0, "methods_agree_on_the_sign": "yes"}, "the gap, in eV": {"r²SCAN+rVV10": 0.0, "PBEsol": 0.05, "LDA": -0.02, "HSE06": 0.05, "dielectric-dependent hybrid": 0.15, "methods_agree_on_the_sign": "too close to tell"}}, "r²SCAN+rVV10_structure": {"cell_A": [[7.7, -0.007, -0.057], [-0.007, 7.682, 0.003], [-0.057, 0.003, 7.713]], "fractional_positions": {"Ca": "0.0227 0.0060 0.9779; 0.9687 0.4962 0.0085; 0.9779 0.4979 0.5285; 0.5187 0.0028 0.9772; 0.5258 0.0033 0.4896; 0.4877 0.4963 0.0262; 0.4815 0.4971 0.5250", "Sr": "0.0082 0.0061 0.4886", "Ti": "0.2554 0.2560 0.2594; 0.2534 0.2541 0.7609; 0.2476 0.7513 0.7522; 0.7543 0.2456 0.2481; 0.7457 0.2505 0.7514; 0.7507 0.7439 0.2566; 0.7426 0.7484 0.7566", "Zr": "0.2481 0.7488 0.2493", "O": "0.2890 0.2054 0.9966; 0.9945 0.2070 0.2091; 0.2870 0.0101 0.3020; 0.2125 0.2983 0.4972; 0.0016 0.2821 0.7843; 0.2186 0.9986 0.7232; 0.3019 0.7931 0.9912; 0.9889 0.7995 0.1987; 0.2127 0.4909 0.1845; 0.2061 0.6997 0.5081; 0.0030 0.7156 0.7929; 0.3001 0.4972 0.7839; 0.7095 0.2831 0.9971; 0.4972 0.3010 0.2830; 0.6947 0.0027 0.2303; 0.7776 0.2269 0.4982; 0.5015 0.2141 0.7098; 0.7789 0.0003 0.7851; 0.7037 0.7163 0.9956; 0.5083 0.6970 0.2920; 0.8042 0.5006 0.2679; 0.7889 0.7739 0.4979; 0.5039 0.7831 0.7013; 0.7267 0.4991 0.7144"}}, "notes_on_the_results": {"doubts": ["In r²SCAN+rVV10, PBEsol and the LDA the cell is polar, so its permittivity may be a frozen ferroelectric's, and far from that at room temperature."]}, "run_times": ["a search with the learned potential PET-MAD, 3 runs (20 to 40 atoms): 70 to 229 s each on 16 vCPUs (AMD EPYC).", "PBEsol relaxation in VASP, 16 runs (40 atoms): 256 to 1,283 s each on 32 vCPUs (AMD EPYC, Intel Xeon).", "PBEsol forces on displaced atoms in VASP, 13 runs (40 atoms): 1,298 to 2,521 s each on 32 vCPUs (AMD EPYC, Intel Xeon).", "r²SCAN+rVV10 relaxation in VASP (40 atoms): 1,418 s on 32 vCPUs (Intel Xeon).", "PBEsol permittivity and Born charges by perturbation theory in VASP, 2 runs (40 atoms): 1,085 to 1,546 s each on 32 vCPUs (AMD EPYC).", "r²SCAN+rVV10 forces on displaced atoms in VASP, 7 runs (40 atoms): 841 to 1,969 s each on 32 vCPUs (AMD EPYC).", "r²SCAN+rVV10 relaxation under constant forces in VASP, 5 runs (40 atoms): 646 to 1,804 s each on 32 vCPUs (AMD EPYC, Intel Xeon).", "PBEsol relaxation under constant forces in VASP, 2 runs (40 atoms): 769 to 820 s each on 32 vCPUs (AMD EPYC).", "LDA relaxation in VASP (40 atoms): 494 s on 32 vCPUs (AMD EPYC).", "LDA forces on displaced atoms in VASP, 4 runs (40 atoms): 1,082 to 1,522 s each on 32 vCPUs (AMD EPYC).", "LDA permittivity and Born charges by perturbation theory in VASP (40 atoms): 1,366 s on 32 vCPUs (AMD EPYC).", "LDA relaxation under constant forces in VASP, 2 runs (40 atoms): 647 to 828 s each on 32 vCPUs (AMD EPYC).", "r²SCAN+rVV10 levels on a fine mesh in VASP (40 atoms): 729 s on 32 vCPUs (AMD EPYC).", "PBEsol levels on a fine mesh in VASP, 2 runs (40 atoms): 469 to 560 s each on 32 vCPUs (AMD EPYC).", "LDA levels on a fine mesh in VASP (40 atoms): 526 s on 32 vCPUs (AMD EPYC).", "HSE06 single point in VASP, 3 runs (20 to 40 atoms): 455 to 869 s each on 32 vCPUs (AMD EPYC, Intel Xeon).", "dielectric-dependent hybrid single point in VASP (40 atoms): 727 s on 32 vCPUs (AMD EPYC).", "PBEsol relaxation in VASP, 4 runs (20 atoms): 103 to 218 s each on 16 vCPUs (AMD EPYC, Intel Xeon).", "PBEsol forces on displaced atoms in VASP, 4 runs (20 atoms): 511 to 692 s each on 16 vCPUs (AMD EPYC, Intel Xeon).", "r²SCAN+rVV10 relaxation in VASP, 2 runs (20 atoms): 630 to 877 s each on 16 vCPUs (AMD EPYC).", "PBEsol permittivity and Born charges by perturbation theory in VASP, 2 runs (20 atoms): 721 to 872 s each on 16 vCPUs (AMD EPYC).", "r²SCAN+rVV10 forces on displaced atoms in VASP, 5 runs (20 atoms): 498 to 1,066 s each on 16 vCPUs (AMD EPYC, Intel Xeon).", "LDA relaxation in VASP, 2 runs (20 atoms): 141 to 265 s each on 16 vCPUs (AMD EPYC).", "LDA forces on displaced atoms in VASP, 4 runs (20 atoms): 151 to 689 s each on 16 vCPUs (AMD EPYC).", "PBEsol levels on a fine mesh in VASP, 2 runs (20 atoms): 107 to 223 s each on 16 vCPUs (AMD EPYC, Intel Xeon)."]}